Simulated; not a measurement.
{"formula": "Mg4Se3S", "space_group": "Pmn2_1", "property": "point defect", "of": {"defect": "F on S's site"}, "method": {"name": "DD-RSH-CAM supercell at one k-point, with the atoms held where r²SCAN+rVV10 left them after a search in PBEsol, and corrected for its size", "program": "VASP 6.6.1, with our DFT code for the band gap and the permittivities, and pydefect 0.10.1 for the correction", "known_error": "Seventeen donors' levels were 0.19 eV from measured ones on average, but the six deeper than 0.1 eV were 0.4 off and the worst 1.7."}, "notes": ["Charges from +1 to −1 were calculated, in a supercell of 48 atoms whose images lie 9.8 Å apart. There, at one mean-value k-point, away from Γ, VASP relaxed nine defect structures with PBEsol, and then, with r²SCAN+rVV10, the best at each charge that the defect held. A relaxation stops, often at its first step in the second functional, once it is predicted to gain under 4 meV more in the first or 8 meV in the second, and that gain is counted. One that runs out of steps may have up to 50 meV left. The size correction (after Kumagai and Oba) uses a static permittivity of 6.4 to 7.0 by axis.", "Only the nearest neighbours are listed, so longer bonds may be left out.", "The remaining notes are on the crystal's structure and ground state.", "The gap in r²SCAN+rVV10 is typically 20 to 30% too narrow, by our tests."], "caution": "The crystal's structure or ground state is in some doubt; see the notes after the results.", "structure": {"cell": {"a": 8.323, "b": 7.207, "c": 6.699}, "sites": [["Mg", "2a", 0, 0.1541, 0], ["Mg", "2a", 0, 0.8302, 0.4823], ["Mg", "4b", 0.2429, 0.6712, 0.0006], ["Se", "2a", 0, 0.163, 0.6161], ["Se", "4b", 0.2492, 0.3322, 0.1167], ["S", "2a", 0, 0.8316, 0.1162]], "relaxed_in": "r²SCAN+rVV10", "starting_structure": "a calculated one from the Alexandria database"}, "values": {"host_band_gap_eV": 4.81, "stable_charges": [1, 0, -1], "transition_levels": [{"charges": "+1/0", "above_valence_band_eV": 3.64, "below_conduction_band_eV": 1.18}, {"charges": "0/-1", "above_valence_band_eV": 3.94, "below_conduction_band_eV": 0.87}]}, "ground_state": {"method": "r²SCAN+rVV10", "program": "our DFT code", "energy_above_hull_meV_per_atom": 29, "magnetic_order": "none"}, "notes_on_the_results": {"notes": ["VASP then ran DD-RSH-CAM on three of the defect's structures and on the perfect cell, with the atoms held. Those are the states that were stable in r²SCAN or might become so, and the hybrid hasn't tested any other charge. The valence-band top is the perfect cell's highest level, moved by r²SCAN's step from its k-point to the true top, and the gap of 4.8 eV is DD-RSH-CAM's by our DFT code. DD-RSH-CAM's share of exact exchange falls from 100% at short range to 24% at long range, which is the inverse of the crystal's electronic permittivity, and is half way between at 0.4 Å.", "As the Fermi level rises through the gap, the defect's charge goes from +1 to 0, then −1. (+1/0) lies 3.64 eV above the valence-band top and 1.18 eV below the conduction-band bottom. (0/−1) lies 3.94 eV above the valence-band top and 0.87 eV below the conduction-band bottom.", "Counting from the valence-band top, the study from r²SCAN+rVV10's energies, in HSE06's gap of 3.9 eV, has (+1/0) at 2.93 eV; (0/−1) at 3.33 eV. That puts (+1/0) 0.93 eV and (0/−1) 0.53 eV below HSE06's conduction-band bottom.", "At a charge of +1, it has 3 Mg at 2.07 to 2.17 Å, where S had 4 Mg at 2.45 Å (of which 1 Mg is now 3.83 Å away), and lies 0.6 Å off the site, and one Mg atom has moved 0.8 Å away from the defect's site. At a charge of 0, with one unpaired electron and 37% of the atoms' spin on one Mg and one F, it has 3 Mg at 2.04 to 2.09 Å, where S had 4 Mg at 2.45 Å (of which 1 Mg is now 3.39 Å away), and lies 0.9 Å off the site. At a charge of −1, it has 3 Mg at 1.96 to 2.12 Å, where S had 4 Mg at 2.45 Å (of which 1 Mg is now 3.48 Å away), and lies 1.3 Å off the site.", "The remaining notes are on the crystal's structure and ground state.", "Learned potentials relaxed some other structures of this formula and put them higher, and DFT didn't calculate them, so one may still be lower."]}, "run_times": {"this_property": ["Our DFT code, r²SCAN DFPT permittivity and Born charges with their ground state (16 atoms, 24 k-points, further k-points of its own for the field's response): 23 s on 16 vCPUs (AMD EPYC).", "Our DFT code, RPA@r²SCAN dielectric matrix at one q-point with its ground state (16 atoms, 2 k-points, 1,676 empty bands, 150 eV screening cutoff): 72 s on 16 vCPUs (AMD EPYC).", "Our DFT code, DD-RSH-CAM single point (16 atoms, 3×3×3 k-mesh): 68 s on 16 vCPUs (AMD EPYC).", "Our DFT code, r²SCAN single point, 2 runs (16 atoms): 16 s (24 k-points) and 39 s (96 k-points) on 4 vCPUs (AMD EPYC).", "Our DFT code, r²SCAN single point with band energies (16 atoms, 24 k-points, bands at 72 k-points): 21 s on 16 vCPUs (AMD EPYC).", "Our DFT code, r²SCAN single point with band energies, 3 runs (16 atoms): from 16 s (24 k-points, bands at 5 k-points) to 25 s (54 k-points, bands at 4 k-points) on 4 vCPUs (AMD EPYC), summing to 60 s.", "Our DFT code, HSE06 single point (16 atoms, 3×3×3 k-mesh): 69 s on 16 vCPUs (AMD EPYC).", "Our DFT code, r²SCAN DFPT Γ-point phonons, permittivity and Born charges with their ground state (16 atoms, 24 k-points, further k-points of its own for the field's response): 83 s on 16 vCPUs (AMD EPYC).", "pydefect, finite-size charge corrections, 10 runs: 2 to 3 s each on 4 vCPUs, summing to 23 s.", "Its runs, timed or not, include those on the perfect crystal, and the semilocal search for the defect's structures."]}}